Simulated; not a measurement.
{"formula": "TiPd3", "space_group": "P6_3/mmc", "property": "relaxed structure and ground state", "method": {"name": "MS2", "program": "VASP 6.6.1", "in_general": "The crystal is relaxed with density functional theory in VASP, a plane-wave PAW code, using MS2, a meta-GGA functional, with spin. DFT starts from a learned potential's guess (PET-MAD or PET-OMat) where that lies near the starting structure, and from the starting structure too where the guess goes far. A few collinear magnetic orders are tried wherever a moment survives, and the relaxation keeps the starting symmetry unless such an order lowers it. All this is at 0 K, for perfectly ordered crystals, without zero-point energy, spin–orbit coupling, a Hubbard U or long-range dispersion forces. VASP gives the energies, forces and stresses, and our own optimiser moves the atoms and the cell, with the stress corrected for the finite cutoff. In our tests, runs on one structure settled in states up to 0.17 eV per atom apart, and volumes were up to 8% too small."}, "structure": {"cell": {"a": 5.483, "c": 8.952}, "sites": [["Ti", "2a", 0, 0, 0], ["Ti", "2c", "1/3", "2/3", 0.25], ["Pd", "6g", 0.5, 0, 0], ["Pd", "6h", 0.8331, 0.6662, 0.25]], "relaxed_in": "MS2", "starting_structure": "a calculated one from the Materials Project", "before_relaxation": {"space_group": "P6_3/mmc", "cell": {"a": 5.514, "c": 8.99}, "sites": [["Ti", "2a", 0, 0, 0], ["Ti", "2c", "1/3", "2/3", 0.25], ["Pd", "6g", 0.5, 0, 0], ["Pd", "6h", 0.8335, 0.667, 0.25]]}}, "values": {"volume_Å3_per_atom": 14.57, "density_g_per_cm3": 10.46, "formation_energy_eV_per_atom": -0.683, "band_gap_eV": 0.0, "magnetic_order": "none"}, "notes_on_the_results": {"notes": ["Relaxed TiPd₃: space group P6_3/mmc, 16 atoms in the primitive cell, 14.57 Å³ per atom, 10.46 g/cm³", "Neighbours: Ti1 has 12 Pd at 2.74 Å [cuboctahedron]. Ti2 has 12 Pd at 2.74 Å [anticuboctahedron]. Pd1 has 8 Pd at 2.74 Å and 4 Ti at 2.74 Å [cuboctahedron]. Pd2 has 8 Pd at 2.74 Å and 4 Ti at 2.74 Å [anticuboctahedron]. The shortest Ti–Ti distance is 3.88 Å.", "Formation energy: −0.683 eV per atom, from hcp Ti (space group P6_3/mmc) and fcc Pd (space group Fm-3m, ferromagnetic in MS2, unlike the real metal).", "Magnetism: no moments. No lower state came from starting with parallel spins.", "Band gap (MS2): none, as the valence and conduction bands overlap, by at least 0.60 eV. The density of states at the Fermi level, averaged over about 0.1 eV, is 0.26 per eV per atom."]}, "run_times": {"this_calculation": ["VASP, MS2 single point, 3 runs (16 atoms, light settings): from 11 min (32 k-points, spin-polarised) to 27 min (144 k-points, spin-polarised) on 4 vCPUs (AMD EPYC), summing to 54 min.", "VASP, MS2 single point (16 atoms, 320 k-points): 20 min on 16 vCPUs (AMD EPYC).", "The learned potential PET-OMat, finite-difference Hessian to precondition DFT's relaxation, 2 runs (16 atoms): 9 s each on 4 vCPUs (AMD EPYC).", "VASP, MS2 relaxation, 2 runs (16 atoms): 22 min (144 k-points, 3 steps) and 58 min (320 k-points, 8 steps) on 16 vCPUs (AMD EPYC).", "VASP, MS2 single point with band energies (16 atoms, 245 k-points, bands at 235 k-points): 57 min on 16 vCPUs (AMD EPYC).", "Together these used 45 vCPU-hours."]}}